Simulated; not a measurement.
{"formula": "GdWO4I", "space_group": "C2/m", "property": "Mössbauer parameters", "of": {"nucleus": "155Gd"}, "method": {"name": "r²SCAN", "program": "dft", "known_error": "In our tests its isomer shifts missed 17 measured ones by 0.02 mm/s on average, of a range of 0.7."}, "notes": ["The parameters are for atoms at rest. Velocities are for the γ ray of 86.5 keV. The coupling is eQVzz, for the ground level's tabulated quadrupole moment Q of +1270 mb (Stone, IAEA, INDC(NDS)-0833, 2021).", "The isomer shift is against a source in SmPd₃, from the density at the nucleus by a straight line that is fitted to the measured shifts of 17 sites. Thirteen of those sites are in closely related silicides, and none is in an oxide. In our tests on three metals, Vzz was 0.4 to 1.6 times the measured one.", "Spin–orbit coupling is left out, which can move the gradients at and beside Gd, W and I. In our tests it moved some heavy elements' by next to nothing, and Bi's in Bi₂Se₃ by over half.", "The gradients are those of the magnetic state, whose order, uneven filling of the orbitals or slight distortion can give a site a gradient or an asymmetry that the structure's symmetry forbids.", "The remaining notes are on the crystal's structure and ground state.", "The gap in r²SCAN is typically 20 to 30% too narrow, by our tests.", "r²SCAN can choose the wrong magnetic order, or give one to a crystal that really has none."], "caution": "The crystal's structure or ground state is in some doubt; see the notes after the results.", "values": {"sites": {"Gd": {"isomer_shift_mm_per_s": 0.61, "quadrupole_coupling_mm_per_s": 3.37, "Vzz_1e21_V_per_m2": 7.66, "asymmetry": 0.34, "Vzz_axis": "at 67° to its shortest bond (to O)"}}}, "structure": {"cell": {"a": 10.924, "b": 7.254, "c": 7.127, "beta": 106.24}, "sites": [["Gd", "4i", 0.2452, 0, 0.1374], ["W", "4i", 0.3665, 0, 0.7386], ["O", "4i", 0.3058, 0, 0.481], ["O", "4i", 0.4648, 0, 0.1968], ["O", "8j", 0.1915, 0.31, 0.1492], ["I", "4i", 0.0196, 0, 0.7528]], "relaxed_in": "r²SCAN", "starting_structure": "a calculated one from the Open Quantum Materials Database"}, "ground_state": {"method": "r²SCAN", "program": "dft", "energy_above_hull_meV_per_atom": 25, "magnetic_order": "ferromagnetic", "kind_of_order_is_decided_in_this_method": false}, "notes_on_the_results": {"notes": ["No hyperfine field is given, since in our tests at Eu and Gd its contact part was 3 to 8 times the whole measured field.", "The remaining notes are on the crystal's structure and ground state.", "The magnetic order is undecided, since the lowest states are too close to rank with confidence.", "The gap depends on the order: in r²SCAN and on the same k-points, another state, with opposed spins and no net moment, has a gap that is 0.07 eV wider."]}, "run_times": {"this_property": ["r²SCAN single point with electric field gradients (14 atoms, 144 k-points, spin-polarised): 25 s on 16 vCPUs (AMD EPYC)."]}}